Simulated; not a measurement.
{"formula": "WMo2Se6", "space_group": "P-6m2", "property": "band gap under pressure", "method": {"name": "r²SCAN+rVV10, from cells of slightly less and more volume with the shape and atoms relaxed, at 0 K", "program": "dft", "known_error": "In our tests of r²SCAN on nine mostly stiff crystals without moments, the gap's dE/d ln V was on average 1.0 eV from the measured one and its dE/dP 7 meV per GPa, though a soft crystal's error per GPa can be many times that."}, "notes": ["Its molecules, chains or layers are only weakly bound to one another, so the modulus, and any slope per GPa, is rough.", "The slopes leave out spin–orbit coupling, which can change them."], "caution": "Some of these results are doubtful; see the notes after them.", "values": {"gap_slope_with_pressure_meV_per_GPa": -92.5, "gap_slope_with_log_volume_eV": 3.2, "least_direct_gap_slope_with_log_volume_eV": -1.21, "hydrostatic_bulk_modulus_GPa": 34.6}, "structure": {"cell": {"a": 3.303, "c": 20.28}, "sites": [["W", "1a", 0, 0, 0], ["Mo", "2h", "1/3", "2/3", 0.3235], ["Se", "2g", 0, 0, 0.2417], ["Se", "2g", 0, 0, 0.4052], ["Se", "2h", "1/3", "2/3", 0.0821]], "relaxed_in": "r²SCAN+rVV10", "starting_structure": "a calculated one from the Alexandria database"}, "ground_state": {"method": "r²SCAN+rVV10", "program": "dft", "energy_above_hull_meV_per_atom": 9, "band_gap_eV": 1.07, "band_gap_with_spin_orbit_eV": 1.02, "magnetic_order": "none"}, "notes_on_the_results": {"notes": ["With 2% less and more volume (steps of 0.02 in ln V), and the shape and atoms relaxed, the pressure changes by +0.79 and −0.59 GPa, which is a bulk modulus of 34.6 GPa. Each 1% of volume changes a by 0.12% and c by 0.75%.", "The r²SCAN+rVV10 gap changes by −68 meV when squeezed and by +60 meV when stretched, so dE/d ln V is 3.20 eV and dE/dP is −92.5 meV per GPa.", "The least direct gap changes by +23 meV when squeezed and by −25 meV when stretched, so its dE/d ln V is −1.21 eV and its dE/dP is 35.0 meV per GPa.", "A small strain leads to a lower energy, so the structure may be unstable, and these results are for it with its symmetry kept.", "The remaining notes are on the crystal's structure and ground state.", "At its size, the gap in r²SCAN+rVV10 is typically 20 to 40% too narrow, by our tests, and can be under half the real one."]}, "run_times": {"this_property": ["r²SCAN+rVV10 relaxation in a fixed cell, 7 runs (9 atoms, 242 k-points): from 10 s (1 step) to 31 s (5 steps) on 16 vCPUs (AMD EPYC), summing to 1.7 min.", "r²SCAN+rVV10 single point with band energies, 3 runs (9 atoms, 98 k-points, bands at 32 k-points): 16 to 17 s each on 4 vCPUs (AMD EPYC), summing to 50 s.", "Together these used 31 vCPU-minutes."]}}